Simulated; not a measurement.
{"material": "Sb on Ga₂AsSb(001)", "family": "semiconductors under one contact", "design": {"semiconductor": "Ga2AsSb", "face": "(001)", "contact": "Sb"}, "name": "Sb on Ga₂AsSb(001)", "semiconductor": "Ga2AsSb", "semiconductor_face": "(001)", "contact": "Sb", "contact_structure": "arsenic type", "contact_space_group": "R-3m", "spin": "none, so any magnetic order is left out", "terminating_element": null, "segregated_element": null, "method": "Periodic cells of alternating semiconductor and contact, each with two interfaces and its own orientation of the contact, which takes the strain. The learned potential PET-MAD chose each cell's endings and arrangement. Our DFT code then relaxed all but the semiconductor's middle in r²SCAN (PAW, 480 eV). A barrier joins r²SCAN's Fermi level to the bulk's HSE06 band edges through the electrostatic potential in that middle, with spin–orbit coupling in the valence edge. It and the interface energy are means of the cell's two interfaces. The interface energy is against the bulk semiconductor and the strained contact, whose strain energy is the learned potential's, at the chemical potentials given, which are in the middle of any range that is left free, and against the pure element for any added atoms. That with no reservoir has each cell at the potentials that favour it least, of those that the two crystals allow with the difference between the two mixed elements held as given. A relaxation has settled once its forces are under 0.12 eV/Å and the next step promises under 0.03 eV, or once they are under 0.35 eV/Å and two steps have gained under 0.03 eV.", "check_against_measurements": {"summary": "The calculated electron barriers were compared with 84 published values, for cleanly laid metals and a few silicides on 16 semiconductors, and their difference between two semiconductors under one contact was 0.42 eV off (root mean square), or 0.38 eV without two partly finished cases. Diamond, SiC, GaN and ZnO were then set aside, as their barriers had been 0.6 to 1.2 eV off in separate checks of changing the contact, and on the other eleven it was 0.30 eV off, against 0.58 eV for predicting none, with barriers that were 0.16 eV too low on average, and nearly 0.4 eV on ZnS, ZnTe and CdTe. The difference between two contacts on one III–V crystal was worse than predicting none, and so was that between two nitrides or other such compounds on Si or Ge. On Ge, counting a later comparison, six of the seven contacts that were calculated under 0.35 eV measure 0.49 to 0.60. The ordered alloys, InAs, GaSb, AlSb, AlP, BP, BAs, BeTe, CdSe, the polar faces of CdS, compound contacts on any of these but Si and Ge, hole barriers, interface energies and the effect of changing the face are unchecked.", "properties": {"electron barrier": {"bar": "missed, with an error in a change of 0.42 eV, against a bar of 0.40 and 1.50 for predicting no change, once two partly finished cases are counted", "least_change_taken_as_resolved": "0.45 eV"}}, "failed": {"a barrier's change between two contacts on one III–V crystal": "an error in a change of 0.22 eV, against a bar of 0.40 and 0.17 for predicting no change", "a barrier's change between two nitrides or other such compounds on Si or Ge": "an error in a change of 0.36 eV, against a bar of 0.40 and 0.26 for predicting no change"}}, "notes": ["with one cell, the barrier is that of the arrangement found, and another search could give a different one", "arsenic's chemical potential is against its layers as r²SCAN relaxed them, which lie much further apart than in grey arsenic", "every interface is clean and at 0 K; the search lets the outer 3 to 4 Å of each crystal mix, which for a reactive metal can take up most or all of the contact, as that may be only 11 Å thick", "the search is short and can miss the lowest arrangement, and the barriers have no image lowering or band bending", "the k-mesh is shifted to leave out the zone's centre, so states at a band's very edge aren't sampled; a negative barrier means that the Fermi level lies in the band, and its size is rough", "VASP supplied the band edges' small steps from the k-mesh to the true extrema, and the spin–orbit shift", "the two mixed elements' chemical potentials differ as the energies of formation of GaAs and GaSb do, or as nearly as the contact allows", "Ga₂AsSb is an ordered crystal, which stands for the alloy with equal parts", "a parent compound's calculated gap is 0.2 to 0.4 eV too narrow, so this crystal's is probably narrower than the real alloy's"], "caution": "Some of these results are doubtful; see the notes after them.", "electron_barrier_eV": 0.17, "hole_barrier_eV": 0.24, "hse06_band_gap_eV": 0.41, "interface_energy_J_per_m2": 0.46, "interface_energy_with_no_reservoir_J_per_m2": 0.46, "values_are": "means over the cells", "cells_without_a_result": 0, "barrier_standard_error_eV": 0.37, "barrier_standard_error_is": "from the difference between a cell's two interfaces", "chemical_potentials_against_the_elements_eV": {"Ga": -0.4, "As": -0.44, "Sb": 0.0}, "cells": [{"contact_face": "(10-11)", "contact_strains_percent": [2.8, -3.8], "area_angstrom2": 69.7, "formula": "As16Ga36Sb52", "electron_barrier_eV": 0.17, "hole_barrier_eV": 0.24, "interface_energy_J_per_m2": 0.46, "rough_electron_barriers_at_the_semiconductors_upper_and_lower_faces_from_the_field_in_its_middle_eV": [-0.2, 0.54], "k_mesh": [4, 4, 1], "largest_force_eV_per_angstrom": 0.077, "relaxation_settled": true, "thickest_mixed_layer_angstrom": 0.0, "contact_atoms": 32, "contact_atoms_over_3.6_angstrom_from_the_semiconductors": 24, "structure_from_the_learned_potential": {"lattice_angstrom": [[8.351, 0.0, 0.0], [0.0, 8.351, 0.0], [2.299, 2.055, 41.796]], "species": ["Sb", "Sb", "Sb", "Sb", "Sb", "Sb", "Sb", "Sb", "Ga", "Ga", "Ga", "Ga", "Sb", "Sb", "Sb", "Sb", "Ga", "Ga", "Ga", "Ga", "As", "As", "As", "As", "Ga", "Ga", "Ga", "Ga", "Sb", "Sb", "Sb", "Sb", "Ga", "Ga", "Ga", "Ga", "As", "As", "As", "As", "Ga", "Ga", "Ga", "Ga", "Sb", "Sb", "Sb", "Sb", "Ga", "Ga", "Ga", "Ga", "As", "As", "As", "As", "Ga", "Ga", "Ga", "Ga", "Sb", "Sb", "Sb", "Sb", "Ga", "Ga", "Ga", "Ga", "As", "As", "As", "As", "Ga", "Ga", "Ga", "Ga", "Sb", "Sb", "Sb", "Sb", "Sb", "Sb", "Sb", "Sb", "Sb", "Sb", "Sb", "Sb", "Sb", "Sb", "Sb", "Sb", "Sb", "Sb", "Sb", "Sb", "Sb", "Sb", "Sb", "Sb", "Sb", "Sb", "Sb", "Sb"], "cartesian_positions_angstrom": [[3.882, 2.045, -15.559], [3.887, 6.324, -15.551], [7.855, 0.006, -15.549], [-0.364, 4.186, -15.429], [1.695, 1.506, -13.825], [1.698, 6.864, -13.82], [5.816, 4.179, -13.54], [5.844, 8.353, -13.508], [6.314, 2.118, -11.942], [6.317, 6.238, -11.943], [2.14, 2.924, -11.627], [2.147, 5.443, -11.626], [4.239, 2.118, -10.267], [4.246, 6.241, -10.262], [8.355, 2.139, -10.27], [8.359, 6.225, -10.27], [4.152, 8.357, -8.701], [4.247, 4.179, -8.641], [0.027, 8.358, -8.72], [8.275, 4.182, -8.629], [6.269, 8.356, -7.324], [6.259, 4.18, -7.207], [2.085, 0.004, -7.294], [2.087, 4.18, -7.319], [6.264, 6.294, -5.903], [6.264, 2.067, -5.903], [2.087, 6.253, -5.924], [2.087, 2.108, -5.924], [8.351, 6.264, -4.326], [0.0, 2.088, -4.326], [4.176, 6.264, -4.326], [4.176, 2.088, -4.326], [0.0, 0.0, -2.748], [0.0, 4.176, -2.748], [4.176, 0.0, -2.748], [4.176, 4.176, -2.748], [6.264, 8.351, -1.374], [6.264, 4.176, -1.374], [2.088, 0.0, -1.374], [2.088, 4.176, -1.374], [6.264, 6.264, 0.0], [6.264, 2.088, 0.0], [2.088, 6.264, 0.0], [2.088, 2.088, 0.0], [8.351, 6.264, 1.579], [0.0, 2.088, 1.579], [4.176, 6.264, 1.579], [4.176, 2.088, 1.579], [0.0, 0.0, 3.158], [0.0, 4.176, 3.158], [4.176, 0.0, 3.158], [4.176, 4.176, 3.158], [6.264, 8.351, 4.531], [6.264, 4.176, 4.531], [2.088, 0.0, 4.531], [2.088, 4.176, 4.531], [6.266, 6.273, 5.902], [6.266, 2.08, 5.903], [2.08, 6.27, 5.903], [2.08, 2.083, 5.903], [4.174, 6.296, 7.479], [4.174, 2.045, 7.479], [8.349, 2.072, 7.507], [-0.002, 6.27, 7.507], [4.209, 4.171, 8.96], [0.014, 4.17, 9.062], [-0.002, -0.005, 9.109], [4.171, -0.005, 9.125], [2.177, 4.167, 10.371], [6.223, 4.169, 10.408], [6.266, -0.005, 10.529], [2.07, -0.01, 10.555], [1.992, 6.17, 11.823], [1.995, 2.162, 11.822], [6.095, 6.221, 11.835], [6.098, 2.12, 11.837], [8.242, 2.694, 13.313], [8.237, 5.639, 13.314], [4.084, 6.284, 13.565], [4.085, 2.051, 13.568], [5.014, 4.169, 15.314], [5.193, -0.006, 15.359], [1.021, 6.83, 15.671], [1.028, 1.509, 15.672], [2.854, 4.161, 17.276], [7.115, 6.308, 17.379], [7.116, 2.016, 17.374], [3.206, -0.01, 17.475], [8.269, 4.163, 19.008], [4.114, 6.126, 19.075], [8.19, -0.013, 19.146], [4.133, 2.202, 19.085], [6.106, 4.154, 20.972], [1.889, 6.222, 20.96], [6.014, -0.016, 21.021], [1.916, 2.092, 20.982], [7.156, 6.258, 22.718], [2.976, -0.04, 22.668], [7.239, 2.058, 22.63], [2.995, 4.18, 22.696], [4.981, 6.243, 24.659], [0.775, -0.104, 24.574], [5.075, 2.061, 24.5], [0.783, 4.233, 24.587]]}, "structure_relaxed_in_r2scan": {"lattice_angstrom": [[8.351, 0.0, 0.0], [0.0, 8.351, 0.0], [2.309, 2.06, 41.814]], "species": ["Sb", "Sb", "Sb", "Sb", "Sb", "Sb", "Sb", "Sb", "Ga", "Ga", "Ga", "Ga", "Sb", "Sb", "Sb", "Sb", "Ga", "Ga", "Ga", "Ga", "As", "As", "As", "As", "Ga", "Ga", "Ga", "Ga", "Sb", "Sb", "Sb", "Sb", "Ga", "Ga", "Ga", "Ga", "As", "As", "As", "As", "Ga", "Ga", "Ga", "Ga", "Sb", "Sb", "Sb", "Sb", "Ga", "Ga", "Ga", "Ga", "As", "As", "As", "As", "Ga", "Ga", "Ga", "Ga", "Sb", "Sb", "Sb", "Sb", "Ga", "Ga", "Ga", "Ga", "As", "As", "As", "As", "Ga", "Ga", "Ga", "Ga", "Sb", "Sb", "Sb", "Sb", "Sb", "Sb", "Sb", "Sb", "Sb", "Sb", "Sb", "Sb", "Sb", "Sb", "Sb", "Sb", "Sb", "Sb", "Sb", "Sb", "Sb", "Sb", "Sb", "Sb", "Sb", "Sb", "Sb", "Sb"], "cartesian_positions_angstrom": [[3.865, 2.053, -15.561], [3.858, 6.314, -15.553], [7.876, 0.01, -15.573], [-0.362, 4.173, -15.426], [1.664, 1.533, -13.834], [1.67, 6.854, -13.82], [5.83, 4.183, -13.542], [5.844, 8.354, -13.54], [6.318, 2.106, -11.945], [6.33, 6.255, -11.944], [2.139, 2.93, -11.624], [2.144, 5.435, -11.623], [4.242, 2.116, -10.276], [4.25, 6.242, -10.277], [8.36, 2.135, -10.266], [8.367, 6.226, -10.261], [4.142, 8.354, -8.72], [4.265, 4.178, -8.649], [0.031, 8.357, -8.722], [8.258, 4.179, -8.631], [6.265, 8.354, -7.34], [6.259, 4.178, -7.192], [2.088, 0.003, -7.296], [2.091, 4.178, -7.337], [6.264, 6.301, -5.905], [6.264, 2.056, -5.905], [2.089, 6.247, -5.931], [2.09, 2.11, -5.931], [8.351, 6.264, -4.326], [0.0, 2.088, -4.326], [4.176, 6.264, -4.326], [4.176, 2.088, -4.326], [0.0, 0.0, -2.748], [0.0, 4.176, -2.748], [4.176, 0.0, -2.748], [4.176, 4.176, -2.748], [6.264, 8.351, -1.374], [6.264, 4.176, -1.374], [2.088, 0.0, -1.374], [2.088, 4.176, -1.374], [6.264, 6.264, 0.0], [6.264, 2.088, 0.0], [2.088, 6.264, 0.0], [2.088, 2.088, 0.0], [8.351, 6.264, 1.579], [0.0, 2.088, 1.579], [4.176, 6.264, 1.579], [4.176, 2.088, 1.579], [0.0, 0.0, 3.158], [0.0, 4.176, 3.158], [4.176, 0.0, 3.158], [4.176, 4.176, 3.158], [6.264, 8.351, 4.531], [6.264, 4.176, 4.531], [2.088, 0.0, 4.531], [2.088, 4.176, 4.531], [6.263, 6.273, 5.906], [6.265, 2.078, 5.907], [2.075, 6.27, 5.907], [2.075, 2.082, 5.908], [4.168, 6.306, 7.482], [4.169, 2.044, 7.481], [8.344, 2.077, 7.515], [-0.009, 6.272, 7.512], [4.189, 4.175, 8.96], [-0.01, 4.176, 9.08], [-0.003, -0.003, 9.113], [4.159, -0.001, 9.134], [2.158, 4.178, 10.364], [6.195, 4.174, 10.41], [6.264, -0.0, 10.519], [2.063, 0.001, 10.548], [1.99, 6.18, 11.827], [1.986, 2.176, 11.827], [6.11, 6.233, 11.84], [6.11, 2.117, 11.845], [8.25, 2.711, 13.336], [8.253, 5.646, 13.329], [4.093, 6.302, 13.568], [4.083, 2.031, 13.56], [4.977, 4.162, 15.269], [5.196, -0.009, 15.399], [1.087, 6.727, 15.716], [1.087, 1.572, 15.702], [2.828, 4.156, 17.246], [7.16, 6.292, 17.375], [7.17, 2.023, 17.38], [3.202, -0.002, 17.465], [8.276, 4.163, 19.07], [4.127, 6.123, 19.089], [8.184, -0.026, 19.153], [4.15, 2.202, 19.111], [6.108, 4.165, 20.977], [1.908, 6.216, 20.96], [5.988, -0.021, 21.001], [1.93, 2.102, 20.993], [7.167, 6.27, 22.738], [2.986, -0.038, 22.686], [7.25, 2.043, 22.64], [3.009, 4.184, 22.721], [4.972, 6.243, 24.652], [0.78, -0.101, 24.572], [5.091, 2.067, 24.504], [0.781, 4.239, 24.586]]}}], "notes_on_the_results": {"notes": ["at electron barriers under 0.19 eV the Fermi level is inside r²SCAN's own conduction band, whose electrons may hold the barrier up", "at hole barriers under −0.03 eV the Fermi level is inside r²SCAN's own valence band, whose holes may hold the barrier up", "along (001) this ordered alloy is a stack of pure planes, and the search tried only three of each face's four endings, so which parent compound's layer meets the contact, and a surplus of up to a plane, may come from that limit or from only a slight preference"]}, "run_times": ["structure search with the learned potential PET-MAD (104 atoms): 396 s on 16 vCPUs (AMD EPYC).", "r²SCAN relaxation in our DFT code (104 atoms): 112 s on 16 vCPUs (AMD EPYC).", "r²SCAN single point in our DFT code (104 atoms): 846 s on 16 vCPUs (AMD EPYC)."]}